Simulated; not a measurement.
{"series": "Loss of H from BHₙF₃₋ₙ as a radical, in the gas", "what_changes": "the number of H ligands, n", "about": "These values are gathered from the members' own records, and the series may have further members that aren't given here. A pair of members is compared in the methods that have both. The methods disagree on it if two put it in opposite orders, each by more than any stated margin, and it's otherwise too close to tell if one is within that margin. Signs are counted likewise. A percentage is null where the mean size is within the margin. Agreement between methods doesn't show that they're right.", "quantities": [{"quantity": "the reaction's enthalpy at 298 K, in kJ/mol", "methods_and_checks": ["Single points, in Gaussian bases, on PBE0-D3(BJ) structures, with shared vibrational and spin–orbit terms. CCSD(T) is in a triple-zeta basis, with MP2's correction to quadruple zeta. A member may never have been made. The check that follows covers only the members that are marked as within it. On 36 measured main-group bond enthalpies (nearly all to H, halogens or alkyls, and none of them to Ga or In), ωB97M-V is off by a mean of 10 kJ/mol (3.1%), and passes the marks that were set beforehand."], "members": [{"member": "BHF2", "ωB97M-V": 458.3, "PBE0-D3(BJ)": 435.2, "r²SCAN-D4": 431.7, "ωB97M(2)": 454.3, "CCSD(T)": 455.2}, {"member": "BH2F", "ωB97M-V": 441.2, "PBE0-D3(BJ)": 419.6, "r²SCAN-D4": 416.4, "ωB97M(2)": 438.6, "CCSD(T)": 438.0}, {"member": "BH3", "ωB97M-V": 444.8, "PBE0-D3(BJ)": 423.9, "r²SCAN-D4": 421.3, "ωB97M(2)": 441.0, "CCSD(T)": 438.9}], "agreement": {"margin": 4.0, "all methods": {"on_each_member's_sign": {"agree": 3, "disagree": 0}, "on_each_pair's_order": {"agree": 2, "disagree": 0, "too_close_to_tell": 1}}, "PBE0-D3(BJ) against ωB97M-V": {"on_each_member's_sign": {"agree": 3, "disagree": 0}, "on_each_pair's_order": {"agree": 2, "disagree": 0, "too_close_to_tell": 1}, "mean_difference": -21.9, "mean_absolute_difference_as_percent_of_the_mean_size": 4.9, "mean_absolute_difference_in_changes_between_members_as_percent_of_their_mean_size": 12.9}, "r²SCAN-D4 against ωB97M-V": {"on_each_member's_sign": {"agree": 3, "disagree": 0}, "on_each_pair's_order": {"agree": 2, "disagree": 0, "too_close_to_tell": 1}, "mean_difference": -25.0, "mean_absolute_difference_as_percent_of_the_mean_size": 5.6, "mean_absolute_difference_in_changes_between_members_as_percent_of_their_mean_size": 18.1}, "ωB97M(2) against ωB97M-V": {"on_each_member's_sign": {"agree": 3, "disagree": 0}, "on_each_pair's_order": {"agree": 2, "disagree": 0, "too_close_to_tell": 1}, "mean_difference": -3.47, "mean_absolute_difference_as_percent_of_the_mean_size": 0.8, "mean_absolute_difference_in_changes_between_members_as_percent_of_their_mean_size": 8.2}, "CCSD(T) against ωB97M-V": {"on_each_member's_sign": {"agree": 3, "disagree": 0}, "on_each_pair's_order": {"agree": 2, "disagree": 0, "too_close_to_tell": 1}, "mean_difference": -4.07, "mean_absolute_difference_as_percent_of_the_mean_size": 0.9, "mean_absolute_difference_in_changes_between_members_as_percent_of_their_mean_size": 16.4}}}, {"quantity": "the length of the bond that breaks, in Å", "methods_and_checks": ["Relaxed in PBE0-D3(BJ), in the DFT code. On 33 measured gas-phase bond lengths, PBE0-D3(BJ) is off by a mean of 0.009 Å (0.5%), and passes the marks that were set beforehand."], "members": [{"member": "BHF2", "PBE0-D3(BJ)": 1.19}, {"member": "BH2F", "PBE0-D3(BJ)": 1.197}, {"member": "BH3", "PBE0-D3(BJ)": 1.193}]}]}